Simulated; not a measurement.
{"formula": "C12H10Cl2HgN4", "space_group": "P-1", "property": "spin–orbit splittings at the band edges", "method": {"name": "r²SCAN with spin–orbit coupling", "program": "dft", "known_error": "In our tests on 11 semiconductors with no atom heavier than tellurium, r²SCAN's split-off energies were typically 5% under the measured ones (in Carrier and Wei, arXiv:cond-mat/0403409), while its gaps are usually too narrow, and its spin splittings have had only one test against measurement (Sakano et al., arXiv:1205.3005)."}, "notes": ["The bands, and so the gap, were made self-consistent with spin–orbit coupling, with no atom moved.", "The crystal has an inversion, which with time reversal keeps every level twofold, so no band's spins are split.", "Coordinates of k are in the reciprocal axes of the conventional cell.", "The remaining notes are on the crystal's structure and ground state.", "The gap in r²SCAN+rVV10 is typically 20 to 30% too narrow, by our tests."], "values": {"r²SCAN_gap_without_the_coupling_eV": 3.39, "r²SCAN_gap_with_the_coupling_eV": 3.37, "valence_top_at": "near k = (−0.58, 0.21, 0.08)", "conduction_bottom_at": "Γ", "valence_spin_splitting_meV": 0, "valence_spin_splitting_coefficient_α_eV_Å": 0, "conduction_spin_splitting_meV": 0, "conduction_spin_splitting_coefficient_α_eV_Å": 0}, "structure": {"cell": {"a": 7.66, "b": 8.823, "c": 10.919, "alpha": 102.89, "beta": 96.69, "gamma": 110.5}, "sites": [["Hg", "2i", 0.0177, 0.4189, 0.2972], ["C", "2i", 0.1779, 0.0816, 0.27], ["C", "2i", 0.2116, 0.1379, 0.151], ["C", "2i", 0.2117, 0.3396, 0.0485], ["C", "2i", 0.2491, 0.9434, 0.5932], ["C", "2i", 0.265, 0.0504, 0.0502], ["C", "2i", 0.2705, 0.2628, 0.9453], ["C", "2i", 0.2686, 0.1116, 0.6048], ["C", "2i", 0.2957, 0.1148, 0.946], ["C", "2i", 0.4022, 0.9031, 0.6304], ["C", "2i", 0.4009, 0.7936, 0.3124], ["C", "2i", 0.4227, 0.9609, 0.3219], ["C", "2i", 0.4429, 0.2458, 0.6516], ["N", "2i", 0.1173, 0.7885, 0.2511], ["N", "2i", 0.1836, 0.2791, 0.1495], ["N", "2i", 0.2105, 0.6945, 0.2686], ["N", "2i", 0.242, 0.949, 0.2816], ["H", "2i", 0.0255, 0.0334, 0.2696], ["H", "2i", 0.11, 0.8417, 0.5527], ["H", "2i", 0.1437, 0.1371, 0.5761], ["H", "2i", 0.1854, 0.4531, 0.0502], ["H", "2i", 0.25, 0.1893, 0.3554], ["H", "2i", 0.2916, 0.318, 0.8665], ["H", "2i", 0.2826, 0.9342, 0.0517], ["H", "2i", 0.3387, 0.0485, 0.8666], ["H", "2i", 0.3863, 0.774, 0.6211], ["H", "2i", 0.4583, 0.3744, 0.6585], ["Cl", "2i", 0.2138, 0.4522, 0.4965], ["Cl", "2i", 0.2612, 0.6507, 0.8575]], "relaxed_in": "r²SCAN+rVV10", "starting_structure": "a measured one from the Crystallography Open Database"}, "ground_state": {"method": "r²SCAN+rVV10", "program": "dft", "energy_above_hull_meV_per_atom": 284, "magnetic_order": "none"}, "notes_on_the_results": {"notes": ["Without the coupling, neither edge is a threefold level that lies clear of the other bands, so no split-off energy is given.", "The remaining notes are on the crystal's structure and ground state.", "Its volume ends 5% smaller than in the measured structure from which it began. The calculation leaves out thermal and zero-point expansion."]}, "run_times": {"this_property": ["r²SCAN single point, 2 runs (58 atoms): 9 s (18 k-points) and 24 s (60 k-points) on 16 vCPUs (AMD EPYC).", "r²SCAN single point with band energies, 3 runs (58 atoms, 18 k-points): from 13 s (bands at 15 k-points) to 38 s (bands at 77 k-points) on 16 vCPUs (AMD EPYC), summing to 67 s.", "r²SCAN+SOC single point with band energies (58 atoms, 18 k-points, with a search for the band edges over many further k-points): 44 s on 16 vCPUs (AMD EPYC).", "Together these used 38 vCPU-minutes."]}}